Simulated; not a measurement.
{"formula": "SrCo3B2", "space_group": "P6/mmm", "property": "Bader charges", "method": {"name": "r²SCAN, with Bader's analysis of the density", "program": "our DFT code", "known_error": "In our tests on over 100 crystals, our DFT code's and VASP's mean charges of an element differed by 0.01 e in the median, and by about 0.3 e at most, in perchlorates, where our DFT code's match a calculation with all the electrons."}, "notes": ["A Bader charge is not an oxidation state: in a salt it's usually smaller, and in an alloy it also counts how the atoms share the space.", "Our own script averages the atoms' charges, and gives any maximum of the density on a bond between two like atoms of a non-metal or metalloid to those atoms.", "Electrons between the atoms, as in an electride, count as an atom's unless the density has a maximum there.", "The remaining notes are on the crystal's structure and ground state.", "r²SCAN puts the magnetic metals Cr, Fe and Co too low in energy beside many of their compounds, so one that has been made can seem unstable, most of all where that element is among its competing phases."], "values": {"mean_charges_e": {"Sr": 1.21, "Co": -0.09, "B": -0.47}, "mean_basin_volumes_Å3": {"Sr": 14.4, "Co": 11.7, "B": 8.7}}, "structure": {"cell": {"a": 5.285, "c": 2.758}, "sites": [["Sr", "1a", 0, 0, 0], ["Co", "3g", 0.5, 0, 0.5], ["B", "2c", "1/3", "2/3", 0]], "relaxed_in": "r²SCAN", "starting_structure": "a calculated one from the Alexandria database"}, "ground_state": {"method": "r²SCAN", "program": "our DFT code", "energy_above_hull_meV_per_atom": 188, "magnetic_order": "none"}, "run_times": {"this_property": ["Our DFT code, r²SCAN single point with Bader charges (6 atoms, 1,800 k-points): 42 s on 4 vCPUs (Intel Xeon)."]}}